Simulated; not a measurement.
{"formula": "Ba3SeS2", "space_group": "Immm", "property": "dielectric response", "method": {"name": "r²SCAN perturbation theory for the field, and r²SCAN+rVV10 finite displacements for the vibrations, at 0 K", "program": "dft", "known_error": "In our tests against measurements, in r²SCAN, electronic permittivities of main-group and closed-shell compounds were typically 4% too high (65 crystals), and static ones under 20 were 4% off (85, mostly measured at room temperature)."}, "notes": ["The indices and the reflectance, at normal incidence, hold well below the gap and above the vibrations, and the polarisability is by Clausius and Mossotti's relation. A single permittivity is a mean over directions, and the single index and the reflectance follow from the mean electronic permittivity. The principal indices are listed lowest first, and the birefringence is their spread.", "Tensors have x along a and y in the plane of a and b, and a Born tensor is that of the atom at its site's listed position, with a row for each direction of the field. An element's sites are numbered in the structure's order.", "The listed frequencies are harmonic, at Γ and transverse, with each degenerate set given once. Stability away from Γ wasn't calculated.", "The remaining notes are on the crystal's structure and ground state.", "The gap in r²SCAN+rVV10 is typically 20 to 30% too narrow, by our tests."], "values": {"static_permittivity": 12.6, "electronic_permittivity": 4.54, "ionic_permittivity": 8.04, "refractive_index": 2.13, "principal_refractive_indices": [2.132, 2.132, 2.132], "birefringence": 0.001, "reflectance_below_the_gap": 0.131, "electronic_polarisability_Å3_per_formula_unit": 26.2, "static_permittivity_tensor": [[12.5, 0, 0], [0, 12.9, 0], [0, 0, 12.4]], "electronic_permittivity_tensor": [[4.55, 0, 0], [0, 4.54, 0], [0, 0, 4.54]], "born_charges_e": [{"site": "Ba1", "mean": 2.56, "tensor": [[2.54, 0, 0], [0, 2.62, 0], [0, 0, 2.52]]}, {"site": "Ba2", "mean": 2.55, "tensor": [[2.57, 0, 0], [0, 2.51, 0], [0, 0, 2.58]]}, {"site": "Se", "mean": -2.49, "tensor": [[-2.46, 0, 0], [0, -2.52, 0], [0, 0, -2.48]]}, {"site": "S", "mean": -2.59, "tensor": [[-2.61, 0, 0], [0, -2.56, 0], [0, 0, -2.6]]}], "infrared_active_frequencies_cm-1": [70, 79, 105, 112, 124, 134, 149, 157, 172], "permittivity_that_each_adds": [0.14, 0.25, 0.4, 0.86, 1.24, 1.61, 0.92, 1.64, 0.98], "other_optical_frequencies_cm-1": [80, 88, 108, 163, 167, 199], "highest_polar_longitudinal_frequency_cm-1": 242}, "structure": {"cell": {"a": 4.568, "b": 6.471, "c": 13.714}, "sites": [["Ba", "2a", 0, 0, 0], ["Ba", "4i", 0, 0, 0.328], ["Se", "2d", 0.5, 0, 0.5], ["S", "4j", 0.5, 0, 0.166]], "relaxed_in": "r²SCAN+rVV10", "starting_structure": "a calculated one from the Alexandria database"}, "ground_state": {"method": "r²SCAN+rVV10", "program": "dft", "energy_above_hull_meV_per_atom": 6, "magnetic_order": "none"}, "notes_on_the_results": {"notes": ["Of the 8.04 that the ions add to the mean permittivity, 1.64 comes from the vibration at 157 cm⁻¹ (kinetic energy 88% S and 11% Ba), 1.61 from that at 134 cm⁻¹ (47% Se, 39% Ba and 13% S) and 1.24 from that at 124 cm⁻¹ (58% Se and 39% Ba). The lowest vibration that adds 0.1 or more is at 70 cm⁻¹ (90% Ba), and adds 0.14. The polar vibrations' mean frequency, weighted by what each adds and taken over inverse squares, is 129 cm⁻¹.", "The lowest optical vibration's kinetic energy is 90% Ba, and the highest one's 99% S.", "The structure's symmetry forbids piezoelectricity."]}, "run_times": {"this_property": ["r²SCAN+rVV10 finite-difference Γ-point phonons with their ground state (6 atoms, 72 k-points): 19 s on 16 vCPUs (AMD EPYC).", "r²SCAN DFPT permittivity and Born charges with their ground state (6 atoms, 72 k-points, further k-points of its own for the field's response): 31 s on 4 vCPUs (AMD EPYC).", "Together these used 7.1 vCPU-minutes."]}}